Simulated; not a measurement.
{"formula": "NaGd(SeO4)2", "space_group": "P-1", "property": "Mössbauer parameters", "of": {"nucleus": "155Gd"}, "method": {"name": "r²SCAN", "program": "dft", "known_error": "In our tests its isomer shifts missed 17 measured ones by 0.02 mm/s on average, of a range of 0.7."}, "notes": ["The parameters are for atoms at rest. Velocities are for the γ ray of 86.5 keV. The coupling is eQVzz, for the ground level's tabulated quadrupole moment Q of +1270 mb (Stone, IAEA, INDC(NDS)-0833, 2021).", "The isomer shift is against a source in SmPd₃, from the density at the nucleus by a straight line that is fitted to the measured shifts of 17 sites. Thirteen of those sites are in closely related silicides, and none is in an oxide. In our tests on three metals, Vzz was 0.4 to 1.6 times the measured one.", "Spin–orbit coupling is left out, which can move the gradients at and beside Gd. In our tests it moved some heavy elements' by next to nothing, and Bi's in Bi₂Se₃ by over half.", "The gradients are those of the magnetic state, whose order, uneven filling of the orbitals or slight distortion can give a site a gradient or an asymmetry that the structure's symmetry forbids.", "The remaining notes are on the crystal's structure and ground state.", "The gap in r²SCAN is typically 20 to 30% too narrow, by our tests.", "r²SCAN can choose the wrong magnetic order, or give one to a crystal that really has none."], "caution": "The crystal's structure or ground state is in some doubt; see the notes after the results.", "structure": {"cell": {"a": 6.567, "b": 6.985, "c": 7.245, "alpha": 80.31, "beta": 83.49, "gamma": 89.48}, "sites": [["Na", "2i", 0.072, 0.1901, 0.2262], ["Gd", "2i", 0.3499, 0.6917, 0.3073], ["Se", "2i", 0.133, 0.3123, 0.7174], ["Se", "2i", 0.4301, 0.7834, 0.7907], ["O", "2i", 0.0085, 0.8549, 0.3452], ["O", "2i", 0.0362, 0.5135, 0.2706], ["O", "2i", 0.2469, 0.2382, 0.9043], ["O", "2i", 0.2841, 0.7852, 0.6206], ["O", "2i", 0.2787, 0.7895, 0.9865], ["O", "2i", 0.3288, 0.3851, 0.5537], ["O", "2i", 0.4115, 0.0292, 0.2595], ["O", "2i", 0.4291, 0.4112, 0.1838]], "relaxed_in": "r²SCAN", "starting_structure": "a guess, made by putting other elements into another crystal's structure, and relaxing or resizing it with learned potentials"}, "values": {"sites": {"Gd": {"isomer_shift_mm_per_s": 0.63, "quadrupole_coupling_mm_per_s": 6.67, "Vzz_1e21_V_per_m2": 15.2, "asymmetry": 0.65, "Vzz_axis": "at 77° to its shortest bond (to O)"}}}, "ground_state": {"method": "r²SCAN", "program": "dft", "energy_above_hull_meV_per_atom": 0, "magnetic_order": "ferromagnetic", "kind_of_order_is_decided_in_this_method": false}, "notes_on_the_results": {"notes": ["No hyperfine field is given, since in our tests at Eu and Gd its contact part was 3 to 8 times the whole measured field.", "The remaining notes are on the crystal's structure and ground state.", "The magnetic order is undecided, since the lowest states are too close to rank with confidence."]}, "run_times": {"this_property": ["r²SCAN single point with electric field gradients (24 atoms, 120 k-points, spin-polarised): 1.7 min on 16 vCPUs (Intel Xeon)."]}}